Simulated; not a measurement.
{"formula": "BaTiO3", "space_group": "R3m", "property": "point defect", "of": {"defect": "La on Ti's site"}, "method": {"name": "HSE06 supercell at one k-point, with the atoms relaxed from where r²SCAN left them after a search in PBEsol, and corrected for its size, with r²SCAN's changes of energy in a larger supercell of 130 atoms", "program": "VASP 6.6.1, with our DFT code for the band gap and the permittivities, and pydefect 0.10.1 for the correction", "known_error": "Only two deep acceptors' levels were checked, which were 0.06 and 0.13 eV deeper than measured; it binds localised holes less deeply than our study in r²SCAN, by up to 2 eV in the widest gaps; those tests had no larger supercell and no relaxation in the hybrid. This method failed a later check on impurities of many sorts, though it would have passed without the cases in Ge. It missed 11 of 52 measured levels, and we allowed at most a fifth. With each missed one put at a band edge, it was off by 17% of the gap on average, and a guess of mid-gap by 24%. That leaves out 54 more, which it hadn't settled or hadn't been run for. Of the 33 in hosts other than Ge it missed 2, and was off by 9%, against that guess's 24%."}, "notes": ["Charges from +1 to −1 were calculated, in a supercell of 60 atoms whose images lie 9.8 Å apart. There, at one mean-value k-point, away from Γ, VASP relaxed 16 defect structures with PBEsol, and then, with r²SCAN, the best at each charge that the defect held. A relaxation stops, often at its first step in the second functional, once it is predicted to gain under 4 meV more in the first or 8 meV in the second, and that gain is counted. One that runs out of steps may have up to 50 meV left. The size correction (after Kumagai and Oba) uses a static permittivity of 24 to 46 by axis.", "Where La has a partly filled d or f shell, its levels are less sure, since its starting structures and spins come from semilocal functionals, and a hybrid too can misplace such a shell.", "Only the nearest neighbours are listed, so longer bonds may be left out.", "In such a compound of Ti, HSE06's gap may be too wide as well as too narrow, and the levels' depths err with it.", "The remaining notes are on the crystal's structure and ground state.", "The gap in r²SCAN is typically 20 to 30% too narrow, by our tests."], "values": {"host_band_gap_eV": 4.2, "stable_charges": [0, -1], "further_charges_may_be_stable": true, "transition_levels": [{"charges": "0/-1", "above_valence_band_eV": 0.55, "below_conduction_band_eV": 3.65}], "capture_of_a_carrier": {"charge_before": 0, "captures": "electron", "zero_phonon_line_eV": 3.65, "relaxation_energy_eV": 1.28, "mean_phonon_energy_meV": 52, "huang_rhys_factor": 24.7, "classical_barrier_to_nonradiative_capture_eV": 1.09, "emission_peak_if_radiative_eV": 2.37, "emission_width_at_300_K_eV": 0.7}}, "structure": {"cell": {"a": 5.68, "c": 6.994}, "sites": [["Ba", "3a", 0, 0, 0], ["Ti", "3a", 0, 0, 0.4865], ["O", "9b", 0.1635, 0.8365, 0.3496]], "relaxed_in": "r²SCAN", "starting_structure": "a measured one from the Crystallography Open Database"}, "ground_state": {"method": "r²SCAN", "program": "our DFT code", "energy_above_hull_meV_per_atom": 0, "magnetic_order": "none"}, "notes_on_the_results": {"notes": ["VASP then relaxed the perfect cell and three of the defect's structures in HSE06, on the same lattice. The perfect cell's atoms moved by up to 0.03 Å, which gained 0.13 eV, and the defect's structures were given the same moves beforehand. The valence-band top is the perfect cell's highest level, moved by r²SCAN's step from its k-point to the true top. The gap of 4.20 eV is HSE06's by our DFT code on r²SCAN's structure, plus the 0.24 eV by which relaxing widened it at the cell's k-point.", "With r²SCAN, VASP also relaxed the states that are stable or nearly so in a larger supercell, of 130 atoms whose images lie 12.7 Å apart, and corrected them likewise. That changed their energies by 0.00 eV at 0 and −0.03 eV at −1. HSE06 wasn't run in that cell, and its energies at those charges are given the same changes.", "As the Fermi level rises through the gap, the defect's charge goes from 0 to −1. (0/−1) lies 0.55 eV above the valence-band top and 3.65 eV below the conduction-band bottom. No positive state was found to be stable in the gap (but no starting structure put a second hole into the first one's distortion).", "Counting from the valence-band top, the study from r²SCAN's energies, in HSE06's gap of 3.96 eV on r²SCAN's structure, has (0/−1) at 0.55 eV. That study's energy at a charge of 0 isn't plain r²SCAN's, whose self-interaction tends to spread a carrier. The trapped hole's energy is taken from its orbital, as calculated in the same structure without that carrier.", "At a charge of −1, it has 6 O at 2.25 to 2.29 Å, where Ti had 6 O at 1.84 to 2.20 Å. At a charge of 0, with one unpaired electron and 62% of the atoms' spin on one O, it has 6 O at 2.25 to 2.32 Å, where Ti had 6 O at 1.84 to 2.20 Å.", "At a charge of +1 it can rearrange, but the best such structure that was found misses being stable by 0.48 eV where it comes nearest: it has 6 O at 2.17 to 2.37 Å, where Ti had 6 O at 1.84 to 2.20 Å, and one O atom has moved 1.6 Å off its site, and two O have formed a bond of 1.45 Å.", "The defect's own relaxation in HSE06 gained 0.15 eV at +1, 0.08 eV at 0 and 0.06 eV at −1. With self-interaction taken out, the study in r²SCAN traps a hole 0.55 eV from the valence-band top, at a charge of 0. Methods can differ by half an eV or more on such a carrier, even on one structure.", "At a charge of 0 the defect can capture an electron from the conduction-band bottom, which frees 3.65 eV. The atoms then move, by 2.8 amu^½ Å in mass-weighted distance, and give 1.28 eV to phonons, so the emission peaks at 2.37 eV. Of that relaxation, 0.22 eV is the correction for the cell's size, mostly for the ions' polarisation beyond it. The motion and its forces are only those within the cell. By the forces that set off that motion, the phonons' mean energy is 52 meV, and so the Huang–Rhys factor is 25. That makes the band 0.61 eV wide at half its height in the cold, and 0.70 eV at 300 K. The two states' parabolas cross 1.1 eV up, which is the classical barrier to capture without light. Any error in HSE06's gap passes into these energies. Stiff modes rule the phonons' mean energy, so the Huang–Rhys factor is a lower bound. In our one test, HSE06 put the emission of C in GaN 0.6 eV too low.", "The functionals r²SCAN, HSE06 and DD-RSH-CAM agree that this defect can turn negative (an acceptor level), and that it is stable at a charge of 0 and −1. A level counts here however deep it is, and needn't dope the crystal. Further charges may be stable in each. The one level that can be compared is (0/−1): r²SCAN, HSE06 and DD-RSH-CAM put it 14%, 13% and 25% of the way up their gaps, and differ by 12% of the gap. These results aren't independent: each hybrid starts from r²SCAN's structures and spins and tries no other charge, and r²SCAN takes HSE06's band edges."]}, "run_times": {"this_property": ["Our DFT code, r²SCAN single point, 2 runs (5 atoms): 6 s (128 k-points) and 8 s (9×9×9 k-mesh) on 4 vCPUs (AMD EPYC).", "Our DFT code, HSE06 single point with band energies (5 atoms, 128 k-points, bands at 2 k-points): 14 s on 16 vCPUs (AMD EPYC).", "Our DFT code, r²SCAN single point with band energies (5 atoms, 250 k-points, bands at 4 k-points): 6 s on 4 vCPUs (AMD EPYC).", "Our DFT code, r²SCAN DFPT Γ-point phonons, permittivity and Born charges with their ground state (5 atoms, 128 k-points, further k-points of its own for the field's response): 19 s on 4 vCPUs (AMD EPYC).", "pydefect, finite-size charge corrections, 27 runs: 1 to 3 s each on 4 vCPUs, summing to 67 s.", "Its runs, timed or not, include those on the perfect crystal, and the semilocal search for the defect's structures."]}}